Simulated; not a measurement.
{"formula": "CaCo2O4", "space_group": "Pnma", "property": "point defect", "of": {"defect": "interstitial Ca"}, "method": {"name": "r²SCAN supercell at one k-point, searched from several starting structures in PBEsol, corrected for its size, and set against HSE06's band edges", "program": "VASP 6.6.1, with our DFT code for the band edges and the permittivity, and pydefect 0.10.1 for the correction"}, "notes": ["Charges from +2 to 0 were calculated, in a supercell of 112 atoms whose images lie 10.5 Å apart. There, at one mean-value k-point, away from Γ, VASP relaxed seven defect structures with PBEsol, and then, with r²SCAN, the best at each charge that the defect held. A relaxation stops, often at its first step in the second functional, once it is predicted to gain under 4 meV more in the first or 8 meV in the second, and that gain is counted. One that runs out of steps may have up to 50 meV left. The size correction (after Kumagai and Oba) uses a static permittivity of 11.4 to 11.6 by axis.", "O₂ is taken as no richer than at 1000 K and 1 bar, and all else is at 0 K.", "The remaining notes are on the crystal's structure and ground state.", "A real form can lie above another if it is made at high pressure or temperature. DFT can also misrank two forms, as r²SCAN puts rutile above anatase, and hcp Co above bcc.", "The gap in r²SCAN is typically 20 to 30% too narrow, by our tests."], "caution": "Some of these results are doubtful; see the notes after them.", "values": {"host_band_gap_eV": 3.56, "stable_charges": [2, 1, 0], "further_charges_may_be_stable": true, "transition_levels": [{"charges": "+2/+1", "above_valence_band_eV": 1.61, "below_conduction_band_eV": 1.95}, {"charges": "+1/0", "above_valence_band_eV": 3.15, "below_conduction_band_eV": 0.4}], "formation_energy_with_fermi_level_at_valence_band_top_eV": {"+2": 4.58, "+1": 6.19, "0": 9.34}, "formation_energy_with_fermi_level_in_mid_gap_eV": 7.96, "growth_for_these_energies": {"favours_the_defect": "most", "chemical_potentials_from_elements_at_0_K_eV": {"Ca": -4.78}, "in_equilibrium_with": ["solid CaO from the Materials Project", "solid Co₃O₄ from the Materials Project"]}, "opposite_growth": {"chemical_potentials_from_elements_at_0_K_eV": {"Ca": -4.88}, "in_equilibrium_with": ["solid Ca₂Co₅O₁₀ (structure by analogy)"], "adds_to_formation_energy_eV": 0.1}, "unpaired_electrons": {"+2": 0, "+1": 1, "0": 0}, "capture_of_a_carrier": {"charge_before": 2, "captures": "electron", "zero_phonon_line_eV": 1.95, "relaxation_energy_eV": 0.38, "mean_phonon_energy_meV": 68, "huang_rhys_factor": 5.7, "classical_barrier_to_nonradiative_capture_eV": 1.6, "emission_peak_if_radiative_eV": 1.57, "emission_width_at_300_K_eV": 0.41}}, "structure": {"cell": {"a": 8.763, "b": 2.899, "c": 10.244}, "sites": [["Ca", "4c", 0.2385, 0.25, 0.1638], ["Co", "4c", 0.056, 0.25, 0.3883], ["Co", "4c", 0.0844, 0.25, 0.9024], ["O", "4c", 0.0804, 0.25, 0.5719], ["O", "4c", 0.3026, 0.25, 0.8453], ["O", "4c", 0.3862, 0.25, 0.5235], ["O", "4c", 0.4681, 0.25, 0.288]], "relaxed_in": "r²SCAN", "starting_structure": "a calculated one from the Materials Project"}, "ground_state": {"method": "r²SCAN", "program": "our DFT code", "energy_above_hull_meV_per_atom": 34, "magnetic_order": "none"}, "notes_on_the_results": {"notes": ["Aligned by the mean electrostatic potential, HSE06's valence-band top lies 1.53 eV below r²SCAN's, and its conduction-band bottom 0.79 eV above r²SCAN's, whose gap is 1.23 eV with the supercell's settings. Unless it is said below, a deep level stays put while those edges move, so its depth changes by that edge's shift.", "At a charge of +2, it has 5 O at 1.98 to 2.16 Å, 1 Co at 2.33 Å and 1 Ca at 2.40 Å. At a charge of +1, with one unpaired electron and 72% of the atoms' spin on one Co, it has 5 O at 1.98 to 2.16 Å and 1 Co at 2.31 Å. At a charge of 0, it has 4 O at 2.05 to 2.15 Å and 1 Co at 2.21 Å, and one Co atom has moved 1.1 Å away from it.", "From its element at 0 K, whatever else that would form, it costs 4.78 eV less.", "At a charge of +2 the defect can capture an electron from the conduction-band bottom, which frees 1.95 eV. The atoms then move, by 1.3 amu^½ Å in mass-weighted distance, and give 0.38 eV to phonons, so the emission peaks at 1.57 eV. Of that relaxation, 0.07 eV is the correction for the cell's size, mostly for the ions' polarisation beyond it. The motion and its forces are only those within the cell. By the forces that set off that motion, the phonons' mean energy is 68 meV, and so the Huang–Rhys factor is 5.7. That makes the band 0.38 eV wide at half its height in the cold, and 0.41 eV at 300 K. The two states' parabolas cross 1.6 eV up, which is the classical barrier to capture without light. Any error in HSE06's gap passes into these energies. Stiff modes rule the phonons' mean energy, so the Huang–Rhys factor is a lower bound. In our tests in GaN, this method's emission peaks were 0.15 to 0.9 eV too low.", "No run was made at a negative charge, since the search stops where PBEsol shows no level of the defect's own for more electrons, so such a state isn't ruled out.", "The level (+1/0) lies inside r²SCAN's own conduction band, and would leave the gap if it moved with that edge to HSE06's. Only its likeliest places were calculated, so a lower one may have been missed. Only the nearest neighbours are listed, so longer bonds may be left out. The host's Co may turn high-spin beside a defect, which wasn't sought, so lower states may have been missed. HSE06 may make the gap of a non-magnetic compound of Co far too wide, as it does pyrite's by over 1 eV, so levels may lie nearer one edge or both than is given. The edges' error also passes into the formation energies of charged states, and of those with a shallow or localised carrier.", "The remaining notes are on the crystal's structure and ground state.", "The crystal lies 34 meV per atom above another structure of this formula, one from the Materials Project in space group Pmmn."], "on_the_method": {"known_error": "This sort of defect wasn't checked systematically, but donors' levels deeper than 0.1 eV were 0.4 eV from measured ones on average, and anion vacancies' 0.6 eV; formation energies were 0.5 eV off for Schottky and Frenkel pairs, nearly all in halides, and a like calculation of neutral oxygen vacancies was 0.8 eV off."}}, "run_times": {"this_property": ["Our DFT code, r²SCAN single point (28 atoms, 40 k-points): 13 s on 4 vCPUs (AMD EPYC).", "Our DFT code, HSE06 single point with band energies (28 atoms, 81 k-points, bands at 4 k-points): 5.1 min on 16 vCPUs (AMD EPYC).", "Our DFT code, r²SCAN single point with band energies (28 atoms, 108 k-points, bands at 4 k-points): 30 s on 4 vCPUs (AMD EPYC).", "Our DFT code, r²SCAN DFPT Γ-point phonons, permittivity and Born charges with their ground state (28 atoms, 108 k-points, further k-points of its own for the field's response): 1.9 min on 16 vCPUs (AMD EPYC).", "pydefect, finite-size charge corrections, 9 runs: 3 s each on 4 vCPUs (AMD EPYC), summing to 27 s.", "Its runs, timed or not, include those on the perfect crystal, and any on an element, but not those behind its hull of competing phases."]}}